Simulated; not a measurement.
{"formula": "La4P3S", "space_group": "Cmmm", "property": "optical response and colour of a metal", "method": {"name": "r²SCAN+rVV10", "program": "dft", "known_error": "In our tests on 21 metals, its reflectance near 633 nm missed the measured one by 4 percentage points in the median, but by 19 to 28 in copper, TiN and AuAl₂, and in an earlier test by 38 in VN."}, "notes": ["The spectrum is that of independent particles, without local fields or spin–orbit coupling. The free electrons' damping isn't calculated, but taken as 0.1 eV. The transitions between bands are smeared by 0.1 eV, and their lifetimes, which would smooth peaks and dips, are left out.", "A reflectance is a flat surface's at normal incidence, and the colour is that of its mirror reflection in daylight. They and ε are means over polarisations. The film is free-standing and has that mean ε, and the sunlight is AM1.5G. The sphere is far smaller than the wavelength, and a value for a range is a mean over photon energy.", "r²SCAN+rVV10 misplaces the f levels of La, so the transitions from or to them are unreliable.", "The lowest plasmon is taken as the first energy at which ε₁ rises through zero with an ε₂ under 2, or under 5 if that zero is sharp. The strongest peak of energy loss can lie far higher."], "values": {"unscreened_plasma_energy_of_free_electrons_eV": 3.42, "polarisation_of_plasmon_and_onset": "none, as they are those of the mean ε", "lowest_plasmon_eV": 1.09, "interband_onset_eV": null, "width_of_clear_window_above_plasmon_eV": 0.37, "reflectance_percent": {"450 nm": 28, "550 nm": 30, "633 nm": 29, "650 nm": 28}, "permittivity_at_633_nm": {"ε1": 8.8, "ε2": 5.1}, "interband_ε2": {"0.5 eV": 1.2, "0.75 eV": 0.35, "1 eV": 0.2, "1.25 eV": 0.29, "1.5 eV": 1.2, "2 eV": 5.2, "3 eV": 6.1, "5 eV": 7.2}, "colour_CIELAB": {"L*": 61, "a*": -1, "b*": 1, "C*": 2}, "sunlight_absorbed_by_an_opaque_piece_percent": 67, "daylight_through_a_10_nm_film_percent": 52, "width_of_hyperbolic_range_eV": 0.0, "absorption_of_a_small_sphere_in_water_um2_per_um3": {"400 to 700 nm": 9.9, "700 to 1350 nm": 10}, "mean_interband_ε2_from_800_to_2500_nm": 0.49}, "structure": {"cell": {"a": 8.485, "b": 12.002, "c": 4.249}, "sites": [["La", "4g", 0.2539, 0, 0], ["La", "4j", 0, 0.2514, 0.5], ["P", "2c", 0.5, 0, 0.5], ["P", "4e", 0.25, 0.25, 0], ["S", "2d", 0, 0, 0.5]], "relaxed_in": "r²SCAN+rVV10", "starting_structure": "a calculated one from the Alexandria database"}, "ground_state": {"method": "r²SCAN+rVV10", "program": "dft", "energy_above_hull_meV_per_atom": 2, "magnetic_order": "none"}, "notes_on_the_results": {"notes": ["With the transitions between bands, the lowest plasmon lies at 1.09 eV, where the mean ε₁ rises through zero and ε₂, with the free electrons' part, is 1.1. By axis, the lowest plasmons are: 1.09 eV along a, 1.10 eV along b and 1.09 eV along c.", "Up to 8 eV, the mean ε₂ of the transitions between bands has local peaks of 10 at 4.4 eV and 9.1 at 6.5 eV. It is already over 1 at 0.3 eV, the lowest energy that is looked at, so no onset is given. But it falls under 1 higher up. Counting only energies below 5 eV, it stays there longest from 0.54 eV, and that stretch ends at 1.47 eV. It stays under 1 from the plasmon up to 1.47 eV, which is a clear window of 0.37 eV.", "Between 0.5 and 5 eV, a small sphere of it in water absorbs with its most prominent peak at 0.96 eV, where its cross-section for each volume is 66 μm² per μm³ and ε is −3.3 + 1.5i for the polarisation that absorbs most. The sphere's plasmon needs ε₁ near −3.5 and a small ε₂.", "From 6.55 eV to 6.83 eV, ε₁ is negative for one polarisation and positive for another. But to count as hyperbolic it has to be larger in size than ε₂ in both, and no such range is 0.05 eV wide. Within that stretch it comes nearest at 6.62 eV, where ε is 0.66 + 8.2i along a, −0.73 + 8.6i along b and 0.56 + 9.2i along c."]}, "run_times": {"this_property": ["r²SCAN+rVV10 single point with independent-particle optics (8 atoms, 250 k-points, 108 empty bands): 33 min on 4 vCPUs (AMD EPYC)."]}}